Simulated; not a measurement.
{"formula": "PuICl6", "space_group": "C2/m", "property": "Bader charges", "method": {"name": "r²SCAN+rVV10, with Bader's analysis of the density", "program": "our DFT code", "known_error": "In our tests on over 100 crystals, our DFT code's and VASP's mean charges of an element differed by 0.01 e in the median, and by about 0.3 e at most, in perchlorates, where our DFT code's match a calculation with all the electrons."}, "notes": ["Sites are numbered by element in the order of the structure's list, and are given only where an element's atoms differ by 0.05 e or more.", "A Bader charge is not an oxidation state: in a salt it's usually smaller, and in an alloy it also counts how the atoms share the space.", "Our own script averages the atoms' charges, and gives any maximum of the density on a bond between two like atoms of a non-metal or metalloid to those atoms.", "The values leave out spin–orbit coupling.", "The remaining notes are on the crystal's structure and ground state.", "A partly filled 5f shell has several states in r²SCAN, and a calculation can end in one that is up to 0.1 eV per atom above the lowest, with another gap and another ranking of the magnetic orders.", "r²SCAN puts the filled 5f levels of plutonium too high and the empty ones too low, so the real gap may be much wider than r²SCAN's, as it was by 1.5 to 2 eV in our tests of three dioxides.", "The ground state's band edges weren't searched for again with spin–orbit coupling, so its gap with that may be too wide. The ground state's two gaps alone don't show whether spin–orbit coupling has inverted the bands.", "r²SCAN+rVV10 can choose the wrong magnetic order, or give one to a crystal that really has none."], "caution": "The crystal's structure or ground state is in some doubt; see the notes after the results.", "structure": {"cell": {"a": 15.474, "b": 9.38, "c": 10.914, "beta": 133.71}, "sites": [["Pu", "4e", 0.25, 0.25, 0], ["I", "4f", 0.25, 0.25, 0.5], ["Cl", "4i", 0.1486, 0, 0.4089], ["Cl", "4i", 0.2276, 0, 0.0905], ["Cl", "8j", 0.0672, 0.3186, 0.9305], ["Cl", "8j", 0.1265, 0.1793, 0.7033]], "relaxed_in": "r²SCAN+rVV10", "starting_structure": "a calculated one from the Alexandria database"}, "values": {"mean_charges_e": {"Pu": 2.25, "I": 0.42, "Cl": -0.44}, "charges_of_unlike_sites_e": {"Cl1": -0.35, "Cl2": -0.57, "Cl3": -0.44, "Cl4": -0.44}, "mean_basin_volumes_Å3": {"Pu": 16.9, "I": 44.3, "Cl": 32.1}}, "ground_state": {"method": "r²SCAN+rVV10", "program": "our DFT code", "energy_above_hull_meV_per_atom": 173, "magnetic_order": "antiferromagnetic"}, "notes_on_the_results": {"notes": ["The basins leave out 11% of the cell, where the density is under 0.001 electrons per bohr³.", "The remaining notes are on the crystal's structure and ground state.", "The crystal's relaxation moved far from the starting structure.", "The ground state's moments on plutonium are the spins alone, without the orbital moments that spin–orbit coupling brings. The real moments on plutonium, and their order, may be quite different, or they may vanish."]}, "run_times": {"this_property": ["Our DFT code, r²SCAN+rVV10 single point with Bader charges (32 atoms, 32 k-points, spin-polarised): 20 min on 16 vCPUs (Intel Xeon)."]}}